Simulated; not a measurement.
{"formula": "Ba(OH)Br·2H2O", "space_group": "P4/nmm", "property": "lattice thermal conductivity", "of": {"temperature_K": 600}, "method": {"name": "the phonons' Boltzmann equation with three-phonon, four-phonon and isotope scattering, and wave-like tunnelling between branches, on forces from r²SCAN+rVV10", "program": "The DFT code, phono3py 4.13 and FourPhonon 1.3, with our own scripts for the force constants", "known_error": "In our tests near 300 K, some in PBEsol, crystals that were too anharmonic for this method or had imaginary modes came out at 0.3 to 4 times the measured value."}, "notes": ["An element's sites are numbered in the order in which the structure lists them.", "Wavevectors q are in the reciprocal axes of the conventional cell.", "The remaining notes are on the crystal's structure and ground state.", "The gap in r²SCAN+rVV10 is typically 20 to 30% too narrow, by our tests."], "caution": "Some of these results are doubtful; see the notes after them.", "values": {"conductivity_W_per_m_K": null}, "structure": {"origin_choice": 2, "cell": {"a": 4.551, "c": 11.561}, "sites": [["Ba", "2c", 0.25, 0.25, 0.1933], ["O", "2c", 0.25, 0.25, 0.5614], ["O", "4f", 0.75, 0.25, 0.331], ["H", "2c", 0.25, 0.25, 0.4783], ["H", "8i", 0.25, 0.5707, 0.6178], ["Br", "2c", 0.25, 0.25, 0.9015]], "relaxed_in": "r²SCAN+rVV10", "starting_structure": "a measured one, of the deuterated compound, from the Crystallography Open Database"}, "ground_state": {"method": "r²SCAN+rVV10", "program": "dft", "energy_above_hull_meV_per_atom": 0, "magnetic_order": "none"}, "notes_on_the_results": {"notes": ["The conductivity isn't settled, since in displacements as large as thermal motion's at 600 K the cubic forces are 34.4% of the harmonic ones, and we trust force constants of the lattice at rest only up to 30%. The fitted force constants give no imaginary phonon.", "Its phonons' widths are on average 70.3% of their frequencies, counting none as over 100%, where we trust this perturbation theory only up to 8%. Without four-phonon scattering, whose calculated rates are unsure once they are so high, the mean width would be 8.1%. Much of the heat would pass by tunnelling between modes, which this method overestimates in a crystal of weakly bound layers, chains or molecules. The solution itself came to 1.33 W/(m K), as a mean over directions. That and the figures below may be far off, and count as no values. In our tests, crystals that were too anharmonic mostly came out at 0.4 to 0.9 times their measured conductivities, but CuI at 4 times. The force constants were fitted to the forces in 64 randomly displaced supercells, with Born charges found by perturbation theory with r²SCAN.", "By direction, the solution came to 1.15 W/(m K) in the plane of a and b, and 1.70 along c. The lowest isn't settled, since much of it is tunnelling between modes, which this method overestimates across weakly bound layers or chains.", "The heat capacity is 2.44 MJ/(m³ K). In displacements as large as classical thermal motion's, the cubic forces are 34% of the harmonic ones. The strongest bonds set that figure, which says little of a loosely held atom. Over all the modes, most of which carry little heat, the phonons' widths are on average 70.3% of their frequencies, and would be 8.1% without four-phonon scattering. Four-phonon collisions make 71% of the scattering of those that carry the heat.", "Half of the heat is carried by phonons below 48 cm⁻¹, and nine tenths below 245, in a spectrum that reaches 3841 and whose widest gap runs from 1711 to 2767. Half is carried by free paths of over 1.9 nm, in modes that hold 0.55% of the heat capacity. Half is carried by phonons that are faster than 2.3 km/s, and half by those that live longer than 1.0 ps. These medians follow whichever modes still carry the heat, so more scattering can raise them.", "By frequency, in steps of 200 cm⁻¹ from zero, the shares of the heat are 88, 3, 0, 0, 2, 0, 0, 0 and 6%. By branch, counted from the lowest at each wavevector, the first 6 carry 4, 12, 34, 5, 23 and 2%, and the other 54 together 20%.", "These are the 8 modes with the largest shares of the heat on this mesh of 363 wavevectors, each with its number of equivalent wavevectors, its frequency, speed and lifetime, and their joint share: branch 3 at q = (1/11, 0, 0), ×4, 28 cm⁻¹, 3.8 km/s, 8.2 ps, 25.3%; branch 5 at q = (2/11, 1/11, 0), ×8, 63 cm⁻¹, 2.4 km/s, 2.6 ps, 4.6%; branch 5 at q = (1/11, 0, 1/3), ×8, 44 cm⁻¹, 2.6 km/s, 1.6 ps, 3.3%; branch 5 at q = (2/11, 1/11, 1/3), ×16, 64 cm⁻¹, 2.4 km/s, 0.85 ps, 3.1%; branch 3 at q = (0, 0, 1/3), ×2, 29 cm⁻¹, 2.5 km/s, 2.1 ps, 2.4%; branch 2 at q = (1/11, 0, 0), ×4, 16 cm⁻¹, 2.4 km/s, 1.7 ps, 2.2%; branch 5 at q = (1/11, 1/11, 1/3), ×8, 50 cm⁻¹, 2.5 km/s, 1.1 ps, 2.2%; branch 2 at q = (1/11, 1/11, 0), ×4, 25 cm⁻¹, 2.4 km/s, 1.9 ps, 2.2%. The modes nearest Γ also stand for the longer waves that the mesh misses, so their shares, and those of the lowest frequencies, depend on the mesh. The four-phonon rates are sampled at random, so the lifetime and share of a mode that is scattered mostly that way can be far off.", "It would be 88% higher without four-phonon scattering, the same with one isotope of each element, and the same by relaxation times, which treat every collision as resisting the flow. Tunnelling between modes gives 90% of it, or 1.2 W/(m K), which is left out of the shares of the heat above. In grains of 100 nm, whose walls scatter every phonon, it is 1.32 W/(m K), or 99% as much. Of the heat in those grains, tunnelling aside, half is carried below 49 cm⁻¹ and nine tenths below 306, and the lowest three branches carry 47%. Tunnelling isn't calculated again for the mean values without four-phonon scattering, with one isotope of each element and in grains, but is held at 1.2 W/(m K).", "By the fitted force constants, the lowest optical mode at Γ is 35 cm⁻¹, moving the atoms mostly perpendicular to c, with 65% of its kinetic energy on Ba, 18% on Br and 16% on O (12% on O2); and the lowest mode of the waves that double the cell, at Z, is 16 cm⁻¹, moving the atoms mostly perpendicular to c, with 55% of its kinetic energy on Ba, 31% on Br and 13% on O. Under 40 cm⁻¹ the fit can be off by tens of cm⁻¹, and can hide a weak instability.", "At 600 K its phonons are strongly damped. Heat then also shifts their frequencies, which is left out, and can change the value by a third or more. The widths and the four-phonon share may be too high, and the conductivity too low, since the crystal has stiff bonds, with phonons up to 3841 cm⁻¹, and where such bonds swing, as in a molecular ion, this method can overstate four-phonon scattering. Hydrogen's zero-point motion is large, and its effect on the force constants is left out. In our test, r²SCAN gave LiH 1.5 times its measured conductivity, and NaH 3 times a pressed pellet's.", "A separate calculation of its harmonic spectrum, by frozen waves, found no imaginary mode at its own wavevectors."]}, "run_times": {"this_property": ["Drawing of randomly displaced supercells: 2 s on 4 vCPUs (AMD EPYC).", "r²SCAN+rVV10 single point, 64 runs: from 6 s (60 atoms, 4 k-points) to 16 s (80 atoms, 6 k-points) on 16 vCPUs, summing to 11 min.", "r²SCAN+rVV10 single point, 4 runs (80 atoms, 2 k-points): 13 to 14 s each on 4 vCPUs (AMD EPYC), summing to 54 s.", "r²SCAN DFPT permittivity and Born charges with their ground state (20 atoms, 36 k-points, further k-points of its own for the field's response): 12 s on 16 vCPUs (AMD EPYC).", "phono3py and FourPhonon, phonon Boltzmann transport with three-phonon scattering and randomly sampled four-phonon processes, after a fit of force constants to given forces (20 atoms, 363 three-phonon q-points): 2.4 min on 16 vCPUs (Intel Xeon).", "Together these used 3.6 vCPU-hours."]}}